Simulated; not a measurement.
{"formula": "LuNiSi3", "space_group": "Cmmm", "property": "cell", "units": {"volume": "Å³ per atom", "a": "Å", "b": "Å", "c": "Å"}, "notes": ["A calculated cell leaves out zero-point and thermal expansion, unless its method names them.", "The starting structure is a calculated one, made by putting other elements into a structure from the Materials Project or the Crystallography Open Database and relaxing it with the learned potential PET-OMat, with 10 atoms in the primitive cell.", "A method without structure_from relaxed the crystal itself. Its time sums all of its runs on this crystal, with any search of magnetic orders. A method with structure_from starts from that ground state, whose runs its time leaves out, and so does one with relaxed_again_from, which then relaxes the crystal by its own method. Runs on elements and free atoms, which many crystals share, are mostly left out too. Machines differ, so like runs' times can differ severalfold. K-points are counted before symmetry."], "calculated": {"the local density approximation": [{"method": "LDA", "program": "our DFT code", "values": {"volume": 15.01, "a": 3.829, "b": 20.533, "c": 3.819}, "vCPU_hours": 0.22, "longest_run": "Our DFT code, LDA relaxation (10 atoms, 240 k-points, 5 steps): 29 s on 4 vCPUs (Intel Xeon)"}], "GGAs": [{"method": "AM05", "program": "VASP 6.6.1", "values": {"volume": 15.31, "a": 3.855, "b": 20.705, "c": 3.837}}, {"method": "BLYP", "program": "our DFT code", "values": {"volume": 16.66, "a": 3.971, "b": 21.032, "c": 3.989}, "vCPU_hours": 0.23, "longest_run": "Our DFT code, BLYP relaxation (10 atoms, 240 k-points, 6 steps): 36 s on 4 vCPUs (Intel Xeon)"}, {"method": "PBE", "program": "our DFT code", "values": {"volume": 15.89, "a": 3.9, "b": 20.892, "c": 3.901}, "vCPU_hours": 0.22, "longest_run": "Our DFT code, PBE relaxation (10 atoms, 240 k-points, 6 steps): 32 s on 4 vCPUs (Intel Xeon)"}, {"method": "PBEsol", "program": "our DFT code", "values": {"volume": 15.39, "a": 3.859, "b": 20.715, "c": 3.851}, "vCPU_hours": 0.23, "longest_run": "Our DFT code, PBEsol single point (10 atoms, 640 k-points): 33 s on 4 vCPUs (Intel Xeon)"}, {"method": "revPBE", "program": "our DFT code", "values": {"volume": 16.14, "a": 3.919, "b": 20.994, "c": 3.923}, "vCPU_hours": 0.22, "longest_run": "Our DFT code, revPBE relaxation (10 atoms, 240 k-points, 6 steps): 29 s on 4 vCPUs (Intel Xeon)"}, {"method": "RPBE", "program": "our DFT code", "values": {"volume": 16.23, "a": 3.926, "b": 21.03, "c": 3.932}, "vCPU_hours": 0.25, "longest_run": "Our DFT code, RPBE single point (10 atoms, 640 k-points): 35 s on 4 vCPUs (Intel Xeon)"}], "GGAs with dispersion forces": [{"method": "BEEF-vdW", "program": "VASP 6.6.1", "values": {"volume": 15.88, "a": 3.901, "b": 20.915, "c": 3.893}}, {"method": "optB86b-vdW", "program": "VASP 6.6.1", "values": {"volume": 15.7, "a": 3.884, "b": 20.816, "c": 3.883}}, {"method": "optB88-vdW", "program": "VASP 6.6.1", "values": {"volume": 15.97, "a": 3.915, "b": 20.858, "c": 3.91}}, {"method": "PBE+D3", "program": "our DFT code", "values": {"volume": 15.33, "a": 3.851, "b": 20.723, "c": 3.842}, "vCPU_hours": 0.23, "longest_run": "Our DFT code, PBE+D3 relaxation (10 atoms, 240 k-points, 5 steps): 31 s on 4 vCPUs (Intel Xeon)"}, {"method": "rev-vdW-DF2", "program": "VASP 6.6.1", "values": {"volume": 15.71, "a": 3.891, "b": 20.807, "c": 3.881}}, {"method": "revPBE+D3", "program": "our DFT code", "values": {"volume": 15.06, "a": 3.826, "b": 20.669, "c": 3.809}, "vCPU_hours": 0.24, "longest_run": "Our DFT code, revPBE+D3 single point (10 atoms, 640 k-points): 40 s on 4 vCPUs (Intel Xeon)"}, {"method": "rVV10", "program": "VASP 6.6.1", "values": {"volume": 16.12, "a": 3.927, "b": 20.94, "c": 3.921}}, {"method": "vdW-DF-cx", "program": "VASP 6.6.1", "values": {"volume": 15.56, "a": 3.878, "b": 20.776, "c": 3.863}}, {"method": "vdW-DF2", "program": "VASP 6.6.1", "values": {"volume": 16.91, "a": 3.996, "b": 21.119, "c": 4.007}}, {"method": "vdW-DF3-opt2", "program": "VASP 6.6.1", "values": {"volume": 15.85, "a": 3.904, "b": 20.845, "c": 3.896}}], "meta-GGAs": [{"method": "LAK", "program": "VASP 6.6.1", "values": {"volume": 15.86, "a": 3.894, "b": 20.876, "c": 3.903}}, {"method": "MS2", "program": "VASP 6.6.1", "values": {"volume": 15.46, "a": 3.863, "b": 20.706, "c": 3.865}}, {"method": "OFR2", "program": "VASP 6.6.1", "values": {"volume": 15.51, "a": 3.876, "b": 20.691, "c": 3.868}}, {"method": "r²SCAN", "program": "our DFT code", "values": {"volume": 15.62, "a": 3.878, "b": 20.747, "c": 3.883}, "vCPU_hours": 0.28, "longest_run": "Our DFT code, r²SCAN single point (10 atoms, 640 k-points): 39 s on 4 vCPUs (Intel Xeon)"}, {"method": "r²SCAN", "program": "VASP 6.6.1", "values": {"volume": 15.65, "a": 3.886, "b": 20.737, "c": 3.885}}, {"method": "r²SCAN+D3", "program": "our DFT code", "values": {"volume": 15.37, "a": 3.857, "b": 20.672, "c": 3.856}, "vCPU_hours": 0.26, "longest_run": "Our DFT code, r²SCAN+D3 single point (10 atoms, 640 k-points): 33 s on 4 vCPUs (Intel Xeon)"}, {"method": "r²SCAN+D4", "program": "our DFT code", "values": {"volume": 15.47, "a": 3.865, "b": 20.701, "c": 3.867}, "vCPU_hours": 0.26, "longest_run": "Our DFT code, r²SCAN+D4 single point (10 atoms, 640 k-points): 36 s on 4 vCPUs (Intel Xeon)"}, {"method": "r²SCAN+rVV10", "program": "our DFT code", "values": {"volume": 15.51, "a": 3.869, "b": 20.718, "c": 3.87}, "vCPU_hours": 0.27, "longest_run": "Our DFT code, r²SCAN+rVV10 single point (10 atoms, 243 k-points, light settings): 22 s on 4 vCPUs (Intel Xeon)"}], "hybrid functionals": [{"method": "B3LYP", "program": "our DFT code", "values": {"volume": 16.2, "a": 3.928, "b": 20.872, "c": 3.952}, "vCPU_hours": 4.9, "longest_run": "Our DFT code, B3LYP relaxation (10 atoms, 100 k-points, 6 steps): 8.4 min on 16 vCPUs (AMD EPYC)"}, {"method": "HSE06", "program": "our DFT code", "values": {"volume": 15.64, "a": 3.877, "b": 20.768, "c": 3.885}, "vCPU_hours": 3.1, "longest_run": "Our DFT code, HSE06 relaxation (10 atoms, 100 k-points, 5 steps): 4.3 min on 16 vCPUs (AMD EPYC)"}, {"method": "HSE06+D3", "program": "our DFT code", "values": {"volume": 14.98, "a": 3.82, "b": 20.559, "c": 3.814}, "vCPU_hours": 2.6, "longest_run": "Our DFT code, HSE06+D3 relaxation (10 atoms, 100 k-points, 7 steps): 3.8 min on 16 vCPUs (AMD EPYC)"}, {"method": "HSEsol", "program": "our DFT code", "values": {"volume": 15.31, "a": 3.85, "b": 20.643, "c": 3.852}, "vCPU_hours": 3.0, "longest_run": "Our DFT code, HSEsol relaxation (10 atoms, 100 k-points, 6 steps): 5.5 min on 16 vCPUs (Intel Xeon)"}, {"method": "PBE0", "program": "our DFT code", "values": {"volume": 15.61, "a": 3.875, "b": 20.751, "c": 3.882}, "vCPU_hours": 4.2, "longest_run": "Our DFT code, PBE0 relaxation (10 atoms, 100 k-points, 5 steps): 5.9 min on 16 vCPUs (AMD EPYC)"}, {"method": "r²SCAN0", "program": "our DFT code", "values": {"volume": 15.46, "a": 3.863, "b": 20.669, "c": 3.872}, "vCPU_hours": 3.5, "longest_run": "Our DFT code, r²SCAN0 relaxation (10 atoms, 100 k-points, 5 steps): 6.1 min on 16 vCPUs (Intel Xeon)"}, {"method": "r²SCANh", "program": "our DFT code", "values": {"volume": 15.56, "a": 3.874, "b": 20.708, "c": 3.878}, "vCPU_hours": 3.1, "longest_run": "Our DFT code, r²SCANh relaxation (10 atoms, 100 k-points, 5 steps): 4.5 min on 16 vCPUs (Intel Xeon)"}]}, "without_a_value": [{"methods": ["SCAN in VASP"], "why": "Our set-up doesn't run it."}, {"methods": ["PBE+U in our DFT code"], "why": "Our set-up doesn't run it: PBE+U's Hubbard U and elements' energies were fitted to oxides, and don't hold in an alloy."}, {"methods": ["revTPSS in VASP"], "why": "Our set-up doesn't run it."}]}